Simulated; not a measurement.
{"formula": "KScH2As2O8", "space_group": "C2/c", "property": "Seebeck coefficient against doping and temperature", "of": {"carriers": "electrons"}, "method": {"name": "Boltzmann equation at a constant relaxation time, on r²SCAN's bands with spin–orbit coupling", "program": "The DFT code and BoltzTraP2 26.3.1", "known_error": "In our only tests with gaps over 1 eV in r²SCAN, on three oxides and TiCoSb, whose gaps reach 2.2 eV, it fell short of all 14 measured coefficients, typically by a third."}, "notes": ["BoltzTraP2 interpolated the bands from 118 k-points that symmetry leaves distinct, and misses further points near the edges by about 2 meV.", "Each mass is that of one parabolic band with as many electrons and the same conductivity or Seebeck coefficient.", "The values without an axis are for grains of all orientations side by side. In so low a symmetry the axes are the conductivity's principal ones, which are found anew at each doping and temperature.", "While one sign of carrier conducts, the coefficient depends on how the relaxation time changes with energy, and not on its length. The second set of values has scattering in proportion to the density of states, which in doped crystals missed measurements by more, nearly always falling short, and sometimes had the wrong sign.", "The highest power factor is sought among the dopings of 10¹⁷ to 10²¹ per cm³ that give the coefficient the carriers' own sign, and leave the Fermi level within 0.5 eV of the gap.", "Doping only moves the Fermi level in the static crystal's bands, which is crude at 10²¹ per cm³. Phonon drag and polarons are left out, and whether the crystal can be so doped or so heated isn't calculated.", "The remaining notes are on the crystal's structure and ground state.", "The gap in r²SCAN is typically 20 to 30% too narrow, by our tests."], "values": {"net_doping_per_cm3": [1e+18, 1e+19, 1e+20, 1e+21], "seebeck_coefficient_microvolt_per_K": {"300 K": [-423, -231, -79, -20], "600 K": [-514, -318, -140, -38], "900 K": [-571, -374, -187, -56]}, "seebeck_coefficient_with_scattering_by_density_of_states_microvolt_per_K": {"300 K": [-371, -184, -47, 56], "600 K": [-459, -264, -90, 47], "900 K": [-510, -313, -126, 30]}, "seebeck_coefficient_by_axis_microvolt_per_K": {"best conducting": {"300 K": [-425, -233, -82, -43], "600 K": [-521, -325, -150, -68], "900 K": [-586, -390, -206, -85]}, "second": {"300 K": [-422, -230, -78, 17], "600 K": [-510, -314, -134, 9], "900 K": [-559, -361, -172, -11]}, "third": {"300 K": [-421, -229, -76, 9], "600 K": [-509, -313, -133, 1], "900 K": [-558, -361, -172, -18]}}, "conductivity_over_relaxation_time_1e18_per_ohm_m_s": {"300 K": [0.047, 0.47, 4.4, 22], "600 K": [0.044, 0.44, 4.1, 20], "900 K": [0.038, 0.38, 3.5, 18]}, "conductivity_over_relaxation_time_by_axis_1e18_per_ohm_m_s": {"best conducting": {"300 K": [0.057, 0.56, 5.4, 40], "600 K": [0.054, 0.54, 5.2, 36], "900 K": [0.05, 0.49, 4.7, 32]}, "second": {"300 K": [0.043, 0.43, 3.9, 14], "600 K": [0.04, 0.39, 3.6, 13], "900 K": [0.033, 0.33, 3.0, 11]}, "third": {"300 K": [0.042, 0.42, 3.8, 14], "600 K": [0.038, 0.38, 3.4, 12], "900 K": [0.032, 0.32, 2.8, 11]}}, "fermi_level_above_the_conduction_band_bottom_eV": {"300 K": [-0.06, 0.0, 0.12, 0.43], "600 K": [-0.18, -0.06, 0.1, 0.4], "900 K": [-0.33, -0.15, 0.06, 0.37]}, "conductivity_mass_in_electron_masses": {"300 K": [0.6, 0.6, 0.65, 1.3], "600 K": [0.64, 0.65, 0.69, 1.4], "900 K": [0.74, 0.74, 0.8, 1.6]}, "seebeck_mass_in_electron_masses": {"300 K": [0.58, 0.58, 0.59, 0.67], "600 K": [0.59, 0.59, 0.6, 0.64], "900 K": [0.61, 0.61, 0.62, 0.63]}, "highest_power_factor_over_relaxation_time_1e10_W_per_m_K2_s": {"300 K": 3.1, "600 K": 8.0, "900 K": 13}, "doping_at_that_power_factor_per_cm3": {"300 K": 4e+19, "600 K": 9e+19, "900 K": 2e+20}, "seebeck_coefficient_at_that_power_factor_microvolt_per_K": {"300 K": -138, "600 K": -145, "900 K": -157}, "gap_of_these_bands_eV": 4.93}, "structure": {"cell": {"a": 8.42, "b": 10.579, "c": 9.198, "beta": 109.72}, "sites": [["K", "4c", 0.25, 0.25, 0], ["Sc", "4e", 0, 0.1406, 0.25], ["H", "8f", 0.1837, 0.4857, 0.5444], ["As", "8f", 0.2235, 0.0968, 0.6393], ["O", "8f", 0.0523, 0.1363, 0.4899], ["O", "8f", 0.1389, 0.4867, 0.4297], ["O", "8f", 0.1824, 0.0031, 0.7696], ["O", "8f", 0.1832, 0.2742, 0.2656]], "relaxed_in": "r²SCAN", "starting_structure": "a measured one from the Crystallography Open Database"}, "ground_state": {"method": "r²SCAN", "program": "dft", "energy_above_hull_meV_per_atom": 0, "magnetic_order": "none"}, "notes_on_the_results": {"notes": ["The bands have a gap of 4.93 eV, against a gap of 4.93 eV without spin–orbit coupling.", "Within 0.3 eV of their bottom, the conduction bands have minima at Γ (one valley)."]}, "run_times": {"this_property": ["r²SCAN+SOC single point with band energies, 3 runs (28 atoms, 30 k-points): from 19 s (bands at 33 k-points) to 54 s (bands at 89 k-points) on 16 vCPUs, summing to 1.8 min.", "BoltzTraP2, band interpolation and Boltzmann transport (28 atoms, 23 bands, 118 irreducible k-points): 6 s on 4 vCPUs (Intel Xeon).", "BoltzTraP2, band interpolation and search for valleys (28 atoms, 23 bands, 118 irreducible k-points): 2 s on 4 vCPUs (Intel Xeon).", "Together these used 29 vCPU-minutes."]}}